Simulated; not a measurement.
{"formula": "Sr2ScTaO6", "space_group": "P2_1/c", "property": "point defect", "of": {"defect": "Li on Sr's site"}, "method": {"name": "r²SCAN supercell at one k-point, searched from several starting structures in PBEsol, corrected for its size, and set against HSE06's band edges", "program": "VASP 6.6.1, with our DFT code for the band edges and the permittivity, and pydefect 0.10.1 for the correction", "known_error": "Twenty-four acceptors' levels were 0.26 eV from measured ones on average, and mostly too deep, and localised holes were up to 0.8 eV too deep; formation energies were 0.5 eV off for Schottky and Frenkel pairs, nearly all in halides, and a like calculation of neutral oxygen vacancies was 0.8 eV off."}, "notes": ["Charges from +1 to −1 were calculated, in a supercell of 80 atoms whose images lie 11.4 Å apart. There, at one mean-value k-point, away from Γ, VASP relaxed ten defect structures with PBEsol, and then, with r²SCAN, the best at each charge that the defect held. A relaxation stops, often at its first step in the second functional, once it is predicted to gain under 4 meV more in the first or 8 meV in the second, and that gain is counted. One that runs out of steps may have up to 50 meV left. The size correction (after Kumagai and Oba) uses a static permittivity of 30 to 36 by axis.", "The remaining notes are on the crystal's structure and ground state.", "In a wide-gap oxide of Ti, V, Nb, Ta, Mo or W, the gap in r²SCAN is typically 0 to 15% below the measured edge of absorption, by our tests."], "caution": "Some of these results are doubtful; see the notes after them.", "structure": {"cell": {"a": 5.703, "b": 5.704, "c": 9.862, "beta": 125.28}, "sites": [["Sr", "4e", 0.2539, 0.0201, 0.7499], ["Sc", "2a", 0, 0, 0], ["Ta", "2d", 0.5, 0, 0.5], ["O", "4e", 0.197, 0.0098, 0.2569], ["O", "4e", 0.2619, 0.7173, 0.0309], ["O", "4e", 0.3153, 0.2299, 0.0316]], "relaxed_in": "r²SCAN", "starting_structure": "a calculated one from the Materials Project"}, "values": {"host_band_gap_eV": 5.09, "stable_charges": [1, 0, -1], "transition_levels": [{"charges": "+1/0", "above_valence_band_eV": null, "below_conduction_band_eV": null}, {"charges": "0/-1", "above_valence_band_eV": 0.83, "below_conduction_band_eV": 4.27, "kind": "hole localised at the defect"}], "formation_energy_with_fermi_level_at_valence_band_top_eV": {"+1": 1.69, "0": 2.22, "-1": 3.05}, "formation_energy_with_fermi_level_in_mid_gap_eV": 0.5, "growth_for_these_energies": {"favours_the_defect": "most", "chemical_potentials_from_elements_at_0_K_eV": {"Li": -2.9, "Sr": -5.92}, "in_equilibrium_with": ["O₂ gas at 1000 K and 1 bar", "solid Sc₂O₃ from the Materials Project", "solid Li₃TaO₄ from the Materials Project", "solid Li₂SrTa₂O₇ from the Materials Project"]}, "unpaired_electrons": {"+1": 0, "0": 1, "-1": 0}, "capture_of_a_carrier": {"charge_before": 0, "captures": "electron", "zero_phonon_line_eV": 4.27, "relaxation_energy_eV": 1.21, "mean_phonon_energy_meV": 54, "huang_rhys_factor": 22.6, "classical_barrier_to_nonradiative_capture_eV": 1.93, "emission_peak_if_radiative_eV": 3.06, "emission_width_at_300_K_eV": 0.68}}, "ground_state": {"method": "r²SCAN", "program": "our DFT code", "energy_above_hull_meV_per_atom": 0, "magnetic_order": "none"}, "notes_on_the_results": {"notes": ["Aligned by the mean electrostatic potential, HSE06's valence-band top lies 0.72 eV below r²SCAN's, and its conduction-band bottom 0.34 eV above r²SCAN's, whose gap is 4.03 eV with the supercell's settings. These values leave out spin–orbit coupling, which narrows the ground state's gap by 0.06 eV. Unless it is said below, a deep level stays put while those edges move, so its depth changes by that edge's shift.", "The level (+1/0) isn't settled, since if the localised hole comes out too deep, it comes out too near the valence band. The crossing (+1/−1) doesn't depend on that, and lies 0.68 eV above the valence-band top. At the level (0/−1) the hole is localised on a single O (one with 1 Sc, 2 Sr and 1 Ta neighbours). Its energy is taken from the orbital that it empties, in the distorted cell with that orbital filled, since r²SCAN would spread it out, and moves with the valence-band top from r²SCAN to HSE06.", "At a charge of −1, it has 4 O at 2.11 to 2.47 Å, where Sr had 9 O at 2.54 to 3.04 Å (of which 5 O are now 3.37 to 3.75 Å away), and lies 0.9 Å off the site. At a charge of +1, it has 4 O at 2.01 to 2.60 Å, where Sr had 9 O at 2.54 to 3.04 Å (of which 5 O are now 3.08 to 3.56 Å away), and lies 0.7 Å off the site, and one O atom has moved 1.3 Å off its site, and two O have formed a bond of 1.51 Å. At a charge of 0 the defect has the localised hole. 69% of its orbital is on one O, with 13% on another O nearby. The first O's bond to Ta, of 1.96 Å, lengthens by 0.15 Å, its bond to Sc, of 2.09 Å, lengthens by 0.08 Å, and its 2 bonds to Sr, of 2.67 to 3.15 Å, shorten by 0.01 Å. Farther out, one Li at 2.47 Å moves most, by 0.33 Å outwards.", "At a charge of 0 the defect can capture an electron from the conduction-band bottom, which frees 4.27 eV. The atoms then move, by 3.4 amu^½ Å in mass-weighted distance, and give 1.21 eV to phonons, so the emission peaks at 3.06 eV. Of that relaxation, 0.35 eV is the correction for the cell's size, mostly for the ions' polarisation beyond it. The motion and its forces are only those within the cell. By the forces that set off that motion, the phonons' mean energy is 54 meV, and so the Huang–Rhys factor is 23. That makes the band 0.60 eV wide at half its height in the cold, and 0.68 eV at 300 K. The two states' parabolas cross 1.9 eV up, which is the classical barrier to capture without light. Any error in HSE06's gap passes into these energies. Stiff modes rule the phonons' mean energy, so the Huang–Rhys factor is a lower bound. In our tests in GaN, this method's emission peaks were 0.15 to 0.9 eV too low.", "By this method a hole also traps itself in the perfect crystal, by 0.53 eV, so no more than the rest of its depth binds it to the defect.", "These numbers aren't settled, and are only for information. Counted from the valence-band top, the runs put the level (+1/0) at 0.54 eV.", "O₂ is taken as no richer than at 1000 K and 1 bar, and all else is at 0 K. With the Fermi level less than 2.04 eV below the conduction-band bottom its energy is below zero, so it would form until it had pushed the Fermi level back.", "The charge 0 is stable by only 0.15 eV, which is within this method's error, so it may not be stable at all. This Li has no valence electron left to give once the defect's charge is −1, so at +1 the further holes are on the host's atoms. Only the nearest neighbours are listed, so longer bonds may be left out. In such a compound of Ta, HSE06's gap may be too wide as well as too narrow, and the levels' depths err with it. The edges' error also passes into the formation energies of charged states, and of those with a shallow or localised carrier."]}, "run_times": {"this_property": ["Our DFT code, r²SCAN single point (20 atoms, 36 k-points): 6 s on 4 vCPUs (Intel Xeon 6975P-C).", "Our DFT code, HSE06 single point with band energies (20 atoms, 24 k-points, bands at 3 k-points): 56 s on 16 vCPUs (AMD EPYC).", "Our DFT code, r²SCAN single point with band energies (20 atoms, 80 k-points, bands at 4 k-points): 27 s on 4 vCPUs (Intel Xeon).", "Our DFT code, r²SCAN DFPT Γ-point phonons, permittivity and Born charges with their ground state (20 atoms, 36 k-points, further k-points of its own for the field's response): 39 s on 16 vCPUs (AMD EPYC).", "pydefect, finite-size charge corrections, 20 runs: 2 to 3 s each on 4 vCPUs (Intel Xeon), summing to 44 s.", "Its runs, timed or not, include those on the perfect crystal, and any on an element, but not those behind its hull of competing phases."]}}